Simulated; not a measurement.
{"formula": "Cu3NbSeS3", "space_group": "R3m", "property": "Seebeck coefficient against doping and temperature", "of": {"carriers": "holes"}, "method": {"name": "Boltzmann equation at a constant relaxation time, on r²SCAN's bands with spin–orbit coupling", "program": "The DFT code and BoltzTraP2 26.3.1", "known_error": "In our only tests with gaps over 1 eV in r²SCAN, on three oxides and TiCoSb, whose gaps reach 2.2 eV, it fell short of all 14 measured coefficients, typically by a third."}, "notes": ["BoltzTraP2 interpolated the bands from 171 k-points that symmetry leaves distinct, and misses further points near the edges by about 1 meV.", "Each mass is that of one parabolic band with as many holes and the same conductivity or Seebeck coefficient.", "The values without an axis are for grains of all orientations side by side.", "While one sign of carrier conducts, the coefficient depends on how the relaxation time changes with energy, and not on its length. The second set of values has scattering in proportion to the density of states, which in doped crystals missed measurements by more, nearly always falling short, and sometimes had the wrong sign.", "Doping only moves the Fermi level in the static crystal's bands, which is crude at 10²¹ per cm³. Phonon drag and polarons are left out, and whether the crystal can be so doped or so heated isn't calculated.", "The remaining notes are on the crystal's structure and ground state.", "r²SCAN puts Cu's and Ag's filled d levels too high, so such a compound's gap is typically 0.6 to 1.1 eV too narrow, and can close."], "caution": "Some of these results are doubtful; see the notes after them.", "values": {"net_doping_per_cm3": [1e+18, 1e+19, 1e+20, 1e+21], "seebeck_coefficient_microvolt_per_K": {"300 K": [569, 373, 194, 73], "600 K": [685, 487, 294, 128], "900 K": [748, 550, 354, 172]}, "seebeck_coefficient_with_scattering_by_density_of_states_microvolt_per_K": {"300 K": [483, 289, 122, 27], "600 K": [597, 399, 210, 61], "900 K": [664, 466, 271, 97]}, "seebeck_coefficient_by_axis_microvolt_per_K": {"a": {"300 K": [572, 376, 196, 74], "600 K": [687, 489, 296, 130], "900 K": [750, 552, 355, 173]}, "c": {"300 K": [565, 369, 191, 71], "600 K": [681, 483, 291, 125], "900 K": [744, 546, 350, 168]}}, "conductivity_over_relaxation_time_1e18_per_ohm_m_s": {"300 K": [0.029, 0.29, 2.8, 25], "600 K": [0.025, 0.25, 2.5, 22], "900 K": [0.021, 0.21, 2.0, 18]}, "conductivity_over_relaxation_time_by_axis_1e18_per_ohm_m_s": {"a": {"300 K": [0.028, 0.28, 2.8, 25], "600 K": [0.026, 0.25, 2.5, 22], "900 K": [0.021, 0.21, 2.1, 18]}, "c": {"300 K": [0.029, 0.29, 2.8, 24], "600 K": [0.025, 0.25, 2.5, 21], "900 K": [0.02, 0.2, 2.0, 17]}}, "undoped_seebeck_coefficient_microvolt_per_K": {"900 K": 86}, "undoped_seebeck_coefficient_with_scattering_by_density_of_states_microvolt_per_K": {"900 K": 216}, "undoped_seebeck_coefficient_by_axis_microvolt_per_K": {"a": {"900 K": 121}, "c": {"900 K": 19}}, "undoped_conductivity_over_relaxation_time_1e18_per_ohm_m_s": {"900 K": 0.00032}, "undoped_conductivity_over_relaxation_time_by_axis_1e18_per_ohm_m_s": {"a": {"900 K": 0.00031}, "c": {"900 K": 0.00033}}, "undoped_carriers_of_each_sign_per_cm3": {"900 K": 8300000000000000.0}, "fermi_level_below_the_valence_band_top_eV": {"300 K": [-0.1, -0.04, 0.04, 0.17], "600 K": [-0.27, -0.15, -0.02, 0.14], "900 K": [-0.47, -0.29, -0.11, 0.1]}, "conductivity_mass_in_electron_masses": {"300 K": [0.98, 0.98, 1.0, 1.1], "600 K": [1.1, 1.1, 1.1, 1.3], "900 K": [1.4, 1.4, 1.4, 1.6]}, "seebeck_mass_in_electron_masses": {"300 K": [1.8, 1.8, 2.0, 2.5], "600 K": [2.2, 2.2, 2.3, 2.5], "900 K": [2.4, 2.4, 2.4, 2.5]}, "highest_power_factor_over_relaxation_time_1e10_W_per_m_K2_s": {"300 K": 14, "600 K": 36, "900 K": 52}, "doping_at_that_power_factor_per_cm3": {"300 K": 6e+20, "600 K": 8e+20, "900 K": 1e+21}, "seebeck_coefficient_at_that_power_factor_microvolt_per_K": {"300 K": 97, "600 K": 143, "900 K": 172}, "with_a_coefficient_of_at_least_100_microvolt_per_K": {"highest_power_factor_over_relaxation_time_1e10_W_per_m_K2_s": {"300 K": 14}, "doping_at_that_power_factor_per_cm3": {"300 K": 5e+20}, "seebeck_coefficient_at_that_power_factor_microvolt_per_K": {"300 K": 100}}, "gap_of_these_bands_eV": 1.72}, "structure": {"cell": {"a": 7.885, "c": 9.412}, "sites": [["Cu", "9b", 0.1637, 0.8363, 0], ["Nb", "3a", 0, 0, 0.1705], ["Se", "3a", 0, 0, 0.4296], ["S", "9b", 0.1743, 0.8257, 0.7528]], "relaxed_in": "r²SCAN", "starting_structure": "a calculated one from the Open Quantum Materials Database"}, "ground_state": {"method": "r²SCAN", "program": "dft", "energy_above_hull_meV_per_atom": 0, "magnetic_order": "none"}, "notes_on_the_results": {"notes": ["The bands have a gap of 1.72 eV, against a gap of 1.73 eV without spin–orbit coupling.", "Within 0.3 eV of their top, the valence bands have maxima at the zone-boundary point k = (0, 1, 0.5) (one valley, shared by 2 bands) and at the zone-boundary point k = (0, 1, 0.5) (one valley, 0.07 eV lower). Here k is in the reciprocal axes of the conventional cell. Valleys with a barrier of under 15 meV between them count as one.", "The undoped values hang on the gap, and the coefficient above all on the assumption that electrons and holes have the same relaxation time. At 900 K they hold only for a perfect crystal, since a real one's defects can outnumber so few carriers. At 900 K the coefficient can be tens of μV/K off, since the sums count no state over 18 kT from the Fermi level. At 300 and 600 K the gap is too wide for the sums to give them.", "The highest power factor is sought among the dopings of 10¹⁷ to 10²¹ per cm³ that give the coefficient the carriers' own sign, and leave the Fermi level within 0.5 eV of the gap. At 900 K it is still rising at one of those limits. At 300 K its coefficient is under 100 μV/K in size, so the carriers' own conduction of heat would leave a poor thermoelectric."]}, "run_times": {"this_property": ["r²SCAN+SOC single point with band energies, 3 runs (8 atoms, 54 k-points): from 6 s (bands at 24 k-points) to 65 s (bands at 152 k-points) on 16 vCPUs, summing to 79 s.", "BoltzTraP2, band interpolation and Boltzmann transport (8 atoms, 20 bands, 171 irreducible k-points): 6 s on 4 vCPUs (AMD EPYC).", "BoltzTraP2, band interpolation and search for valleys (8 atoms, 20 bands, 171 irreducible k-points): 3 s on 4 vCPUs (AMD EPYC).", "Together these used 22 vCPU-minutes."]}}